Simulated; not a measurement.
{"formula": "FeRh2Pt", "space_group": "Pmm2", "property": "relaxed structure and formation energy", "method": {"name": "r²SCAN", "program": "dft", "known_error": "On magnetic metals in our tests, it missed measured formation enthalpies by 0.08 eV per atom and volumes by 2% on average. Its competing phases and elements may have used any of our builds. Put on one zero, their energies agreed within 0.13 meV per atom in nine of ten, but about one magnetic run in fifty ended in another state."}, "notes": ["A learned potential took the relaxation's first steps, and DFT finished it. No distortion of lower symmetry was looked for, except any that an order of spins or orbitals brings, so the crystal may be unstable against one.", "The values with spin–orbit coupling rest on a further run, with no atom moved and the spins started along c. All the others leave it out.", "The hull is built from a list of measured and predicted phases of these elements, in the same method. Most of those were relaxed by a learned potential and then loosely by DFT, which in a few left the potential's cell as it was.", "In our tests the cohesive energies of 22 transition metals missed by 0.4 eV per atom on average, and a compound carries its elements' errors in proportion.", "The states at the Fermi level are averaged over about 0.1 eV.", "A label such as Rh1 counts that element's sites, in the structure's order.", "The formation energy is relative to ferromagnetic bcc Fe, fcc Rh and fcc Pt.", "r²SCAN puts the magnetic metals Cr, Fe and Co too low in energy beside many of their compounds, so one that has been made can seem unstable, most of all where that element is among its competing phases. In our tests, the formation energies of CoSb, Co₂P, Zr₂Co, HfCo₂, FeGe, FeSi and Cr₃Si lay about 0.1 to 0.2 eV per atom above measured ones, but those of Pt's alloys with Cr or Fe (CrPt₃, FePt, FePt₃ and Fe₃Pt) lay about as far below.", "r²SCAN can give a metal moments that are too large, or that the real one lacks, and can choose the wrong order."], "caution": "Some of these results are doubtful; see the notes after them.", "values": {"formation_energy_eV_per_atom": -0.124, "energy_above_hull_meV_per_atom": 86, "cohesive_energy_eV_per_atom": 5.43, "band_gap_eV": 0.0, "states_at_fermi_level_per_eV_per_atom": 1.13, "unenhanced_sommerfeld_coefficient_mJ_per_K2_per_mol_of_atoms": 2.67, "density_g_per_cm3": 13.64, "volume_Å3_per_atom": 13.9, "magnetic_order": "ferromagnetic", "kind_of_order_is_decided_in_this_method": true, "net_moment_μB_per_formula_unit": 4.06, "formation_energy_with_spin_orbit_eV_per_atom": -0.122, "band_gap_with_spin_orbit_eV": 0.0, "states_at_fermi_level_with_spin_orbit_per_eV_per_atom": 1.13, "dimensions_of_bonding": 3, "is_polar": true, "nearest_neighbours_Å": {"Fe–Rh": 2.63, "Rh–Rh": 2.65, "Fe–Pt": 2.68}, "neighbours": {"Fe": "6 Rh (1 at 2.63, 4 at 2.69 and 1 at 2.79 Å), 4 Pt at 2.68 Å and 2 Fe at 2.72 Å [cuboctahedron]", "Rh1": "2 Fe at 2.63 and 2.79 Å, 6 Rh (4 at 2.65 and 2 at 2.72 Å) and 4 Pt at 2.74 Å [cuboctahedron]", "Rh2": "6 Rh (4 at 2.65 and 2 at 2.72 Å), 4 Fe at 2.69 Å and 2 Pt at 2.70 and 2.73 Å [cuboctahedron]", "Pt": "4 Fe at 2.68 Å, 6 Rh (1 at 2.70, 1 at 2.73 and 4 at 2.74 Å) and 2 Pt at 2.72 Å [cuboctahedron]"}, "lowest_mixture_of_other_formulas": [{"formula": "Fe2Rh3Pt3", "space_group": "Pmmm", "share_of_atoms": 0.667, "formation_energy_eV_per_atom": -0.242, "structure_is_from": "Alexandria"}, {"formula": "FeRh7", "space_group": "Fm-3m", "share_of_atoms": 0.222, "formation_energy_eV_per_atom": -0.065, "structure_is_from": "Alexandria"}, {"formula": "FeRh", "space_group": "Pm-3m", "share_of_atoms": 0.111, "formation_energy_eV_per_atom": -0.235, "structure_is_from": "the Materials Project"}], "energy_above_that_mixture_meV_per_atom": 78}, "structure": {"cell": {"a": 2.722, "b": 3.769, "c": 5.422}, "sites": [["Fe", "1a", 0, 0, 0], ["Rh", "1a", 0, 0, 0.4857], ["Rh", "1d", 0.5, 0.5, 0.2495], ["Pt", "1d", 0.5, 0.5, 0.7522]], "relaxed_in": "r²SCAN", "before_relaxation": {"source": "a calculated one from the Alexandria database", "space_group": "Pmm2", "cell": {"a": 2.723, "b": 3.806, "c": 5.464}, "sites": [["Fe", "1a", 0, 0, 0], ["Rh", "1a", 0, 0, 0.4876], ["Rh", "1d", 0.5, 0.5, 0.2457], ["Pt", "1d", 0.5, 0.5, 0.753]]}}, "notes_on_the_results": {"notes": ["The crystal lies 86 meV per atom above another structure of this formula, one from OQMD in space group P4/mmm. That structure has a formation energy of −0.210 eV per atom and 13.9 Å³ per atom, and is listed with 4 atoms in its primitive cell. On its own mesh of k-points, that structure's gap is zero in r²SCAN."]}, "run_times": {"relaxation_and_ground_state": ["The learned potential PET-OMat, first guess at the structure, which DFT may not use (4 atoms): 8 s on 4 vCPUs (AMD EPYC).", "r²SCAN single point, 13 runs: from 15 s (4 atoms, 144 k-points, spin-polarised) to 76 s (8 atoms, 384 k-points, spin-polarised, light settings) on 4 vCPUs (Intel Xeon), summing to 8.7 min.", "r²SCAN single point, 4 runs (spin-polarised): from 34 s (16 atoms, 192 k-points, light settings) to 47 s (8 atoms, 1,872 k-points) on 16 vCPUs (Intel Xeon), summing to 2.7 min.", "r²SCAN relaxation, 6 runs (spin-polarised): from 16 s (4 atoms, 700 k-points, 5 steps) to 90 s (4 atoms, 3,744 k-points, 4 steps) on 16 vCPUs (Intel Xeon), summing to 5.3 min.", "r²SCAN single point with band energies (4 atoms, 3,744 k-points, bands at 600 k-points, spin-polarised): 36 s on 16 vCPUs (Intel Xeon).", "r²SCAN single point with density of states (4 atoms, 2,592 k-points, spin-polarised): 29 s on 16 vCPUs (Intel Xeon).", "r²SCAN+SOC single point with density of states (4 atoms, 2,592 k-points): 1.9 min on 16 vCPUs (Intel Xeon).", "Together these used 3.5 vCPU-hours."]}}